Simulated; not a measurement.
{"material": "amorphous SiO₂/largely crystalline HfO₂ with an oxide layer of 50% Na and 50% Zr", "family": "dipole layers between amorphous silica and largely crystalline hafnia", "design": {"dopant": "Zr", "codopant": "Na", "share": 50}, "added_cations_1e14_per_cm2": {"Na": 3.63, "Zr": 3.63}, "method": "Learned potentials made this structure. NEP89 quenched the two films, and PET-MAD relaxed them, and then, with every mass set to 25 u, melted the middle of the stack at 5000 K, held it at 3200 K for 4.5 ps, cooled it to 1400 K in 9 ps and then to 100 K, and relaxed it. r²SCAN at 500 eV (PAW, Γ point, dipole correction) then relaxed it for up to 12 steps, towards 0.12 eV/Å. Atoms tagged 0 stayed where the potentials put them, and those tagged 2 moved as one body. The undoped stacks' and crystalline oxides' values were calculated beforehand in the DFT code, with the same PAW files. A threshold shift is the vacuum step of a blank, which is the same stack with a layer of HfO₂, less this stack's.", "check_against_measurements": "This method missed its check: for six elements, differences between mean shifts were 0.32 V off, where 0.25 was allowed and predicting no change gives 0.44. That supports a large change's direction, and not its size. The other quantities are unchecked. No measured shift was compared for Na. No measured shift was compared for Zr.", "limits": "There is no silicon channel, gate metal or fixed charge, and the layer was put at the interface by hand. The potentials have no explicit long-range electrostatics. PET-MAD's energies favour large dipoles more than r²SCAN's do, so it probably exaggerates differences between layers. The slab's free faces can set its gap. The melt's height is fixed by an assumed volume for each oxide, which the added thickness mostly repeats.", "note": "This is one small glass. Its step scatters from glass to glass by 0.6 to 1.2 V, depending on the layer, so only the mean of many is a prediction. A state's shares are as the DFT code divides it among the atoms, and another division would give other shares.", "zero_of_the_shifts": "The blank only adds HfO₂ to HfO₂, which should shift nothing, yet its vacuum step lies 0.26 ± 0.05 V from that of the stack with no layer, for an unknown cause. So the zero of these shifts is unsure by about that much, and those from the blank were mostly more negative than the measured ones.", "threshold_shift_of_all_cells_V": {"mean": -0.966, "standard_error": 0.083, "cells": 127, "mean_from_the_stack_with_no_layer": -0.701}, "r2SCAN": {"vacuum_step_hafnia_less_silica_eV": -0.059, "slab_gap_eV": 4.163, "highest_filled_state_shares": {"O": 0.95, "Si": 0.0, "Hf": 0.05, "Na": 0.0, "Zr": 0.0}, "lowest_empty_state_shares": {"O": 0.61, "Si": 0.18, "Hf": 0.04, "Na": 0.05, "Zr": 0.11}, "threshold_shift_V": -0.488, "largest_force_left_eV_per_angstrom": 0.09, "dopants": {"Na": {"effective_coordination_number": 4.28, "oxygen_bond_angstrom": 2.359, "share_of_its_oxygens_on_Si": 0.7, "share_of_its_oxygens_on_Hf": 0.4}, "Zr": {"effective_coordination_number": 4.91, "oxygen_bond_angstrom": 2.059, "share_of_its_oxygens_on_Si": 0.5, "share_of_its_oxygens_on_Hf": 0.5}}, "Si_O_Si_bridges": 41, "oxygens_on_one_Si": 14, "O_O_bonds": 0}, "structure_from_the_learned_potentials": {"cell_angstrom": [10.5, 10.5, 29.0], "elements": "O O Si Si O O O O O Si O O O Si Si Si O O Si O Si O O Si O Si O Si O O O O O O O Si Si O Si O Si Si Si O O O Si Si O Si O O O O Si O O Si O O O O O O Si O O O O O Si O Hf O O O O Hf Hf Hf O O O O O Hf O Hf O Hf O O O O Hf Hf O O Hf O O O Hf Hf Hf O O O O Hf O O Hf O O Hf Hf O O O O O O O O Hf O Hf O O O O Hf O O O Hf Hf O Hf O O Hf O O O Na O Zr O Zr Na O O Zr O Zr Na O O Na O", "tags": "010111000101001111101011001110110110000000100001010000011011101101010011221212221111212121112222121211121222112221121122122111121112122122211212111111111111111111", "positions_angstrom": [[4.548, 9.423, 6.454], [9.815, 3.384, 9.596], [1.286, 8.733, 9.063], [0.093, 1.972, 9.974], [4.383, 2.516, 14.896], [3.597, 1.067, 10.843], [8.358, 1.677, 8.625], [8.595, 7.397, 7.918], [8.01, 4.345, 7.73], [4.406, 5.422, 10.276], [7.079, 8.586, 5.965], [9.45, 0.997, 10.609], [4.397, 6.359, 8.841], [4.321, 5.8, 7.345], [3.092, 5.909, 15.481], [2.11, 0.537, 11.285], [9.035, 8.911, 10.111], [8.812, 2.738, 16.29], [9.236, 2.576, 14.718], [0.946, 1.65, 8.607], [9.363, 7.406, 9.437], [2.76, 8.645, 8.376], [5.976, 1.495, 9.88], [4.591, 3.071, 13.403], [8.089, 6.135, 5.738], [7.242, 4.876, 6.385], [7.448, 10.127, 11.753], [4.441, 2.137, 9.922], [3.576, 8.532, 18.585], [6.336, 0.711, 5.483], [4.474, 6.839, 15.568], [3.09, 5.621, 11.176], [6.229, 2.314, 7.522], [2.744, 5.724, 13.883], [3.155, 3.408, 12.687], [0.662, 1.818, 6.996], [0.393, 9.435, 6.389], [3.767, 2.085, 8.456], [6.037, 2.273, 5.924], [2.039, 2.406, 6.42], [8.977, 3.139, 8.194], [6.831, 1.205, 8.522], [0.404, 0.088, 13.682], [0.237, 0.528, 6.09], [6.647, 10.227, 7.902], [4.456, 2.57, 5.784], [3.451, 2.866, 7.039], [9.0, 10.08, 11.239], [1.895, 8.942, 5.947], [2.439, 4.887, 12.516], [9.952, 2.892, 6.911], [6.951, 3.549, 5.413], [3.434, 4.455, 7.321], [9.718, 8.455, 5.795], [8.378, 7.651, 6.33], [5.528, 1.928, 12.702], [1.225, 1.901, 11.098], [3.227, 8.516, 6.802], [9.905, 9.928, 12.559], [0.885, 4.872, 12.176], [1.88, 0.14, 12.871], [3.613, 6.975, 6.474], [5.295, 4.548, 13.445], [4.638, 3.764, 10.177], [6.135, 9.835, 6.404], [8.931, 6.4, 10.591], [0.512, 7.299, 9.24], [9.526, 3.968, 14.002], [0.296, 9.447, 8.002], [5.799, 5.492, 6.779], [6.181, 5.688, 12.716], [1.56, 9.75, 10.369], [1.462, 0.11, 22.058], [5.297, 8.865, 21.578], [9.052, 7.169, 19.625], [0.094, 0.114, 23.53], [1.093, 7.118, 19.882], [9.299, 1.86, 23.158], [1.462, 7.11, 22.056], [9.299, 8.859, 23.16], [3.781, 2.013, 17.806], [0.399, 9.507, 14.874], [7.849, 9.383, 14.676], [6.489, 0.134, 19.901], [5.342, 7.113, 23.536], [4.75, 1.204, 16.231], [8.154, 0.11, 23.586], [5.24, 5.208, 19.485], [2.574, 1.86, 21.774], [7.7, 7.032, 18.056], [6.564, 3.53, 19.841], [4.028, 0.225, 19.581], [0.095, 7.113, 23.531], [8.154, 3.611, 23.585], [4.046, 8.859, 23.161], [6.711, 7.111, 22.062], [6.225, 7.144, 13.427], [0.047, 5.366, 21.573], [2.5, 0.096, 18.269], [7.822, 1.861, 21.774], [5.472, 10.166, 14.913], [9.193, 3.354, 19.277], [10.486, 1.791, 19.498], [1.462, 3.611, 22.057], [5.309, 9.016, 19.415], [8.153, 7.11, 23.587], [5.342, 0.112, 23.535], [7.823, 5.362, 21.773], [1.229, 0.084, 19.991], [5.228, 1.875, 19.407], [7.825, 8.86, 21.774], [5.343, 3.612, 23.537], [4.046, 5.36, 23.163], [8.9, 5.365, 17.836], [1.197, 3.664, 19.952], [4.047, 1.859, 23.163], [9.325, 8.263, 15.353], [6.257, 7.118, 19.819], [0.048, 8.865, 21.574], [5.296, 5.365, 21.579], [3.551, 5.792, 18.689], [0.094, 3.612, 23.529], [2.902, 3.611, 23.585], [3.078, 4.541, 16.348], [3.292, 10.404, 16.44], [2.533, 3.776, 18.202], [2.02, 6.986, 16.101], [6.711, 0.11, 22.063], [4.012, 3.553, 19.654], [6.324, 1.855, 17.565], [6.416, 5.23, 17.853], [2.902, 0.11, 23.585], [2.175, 7.165, 18.117], [0.047, 1.865, 21.572], [2.575, 8.861, 21.77], [9.309, 0.213, 19.172], [9.298, 5.36, 23.159], [6.71, 3.611, 22.062], [5.296, 1.866, 21.579], [10.247, 5.327, 19.43], [1.15, 9.017, 17.947], [2.901, 7.11, 23.584], [10.208, 8.918, 19.351], [2.574, 5.361, 21.772], [1.322, 1.892, 18.02], [6.263, 8.635, 17.585], [6.977, 7.874, 11.125], [5.63, 6.018, 11.159], [7.798, 3.633, 17.849], [7.593, 4.99, 12.445], [6.052, 8.017, 15.354], [7.334, 2.908, 11.56], [7.641, 7.019, 15.936], [9.141, 8.463, 17.428], [9.557, 5.495, 12.666], [10.447, 1.511, 14.302], [6.781, 0.388, 13.521], [2.562, 8.888, 15.017], [1.089, 5.294, 18.007], [9.685, 6.974, 13.892], [7.773, 0.012, 17.639], [7.931, 1.838, 14.007]]}, "structure_after_r2SCAN": {"cell_angstrom": [10.5, 10.5, 29.0], "elements": "O O Si Si O O O O O Si O O O Si Si Si O O Si O Si O O Si O Si O Si O O O O O O O Si Si O Si O Si Si Si O O O Si Si O Si O O O O Si O O Si O O O O O O Si O O O O O Si O Hf O O O O Hf Hf Hf O O O O O Hf O Hf O Hf O O O O Hf Hf O O Hf O O O Hf Hf Hf O O O O Hf O O Hf O O Hf Hf O O O O O O O O Hf O Hf O O O O Hf O O O Hf Hf O Hf O O Hf O O O Na O Zr O Zr Na O O Zr O Zr Na O O Na O", "tags": "010111000101001111101011001110110110000000100001010000011011101101010011221212221111212121112222121211121222112221121122122111121112122122211212111111111111111111", "positions_angstrom": [[4.548, 9.423, 6.454], [9.818, 3.385, 9.59], [1.286, 8.733, 9.063], [0.11, 1.984, 9.975], [4.36, 2.486, 14.669], [3.608, 1.014, 10.795], [8.358, 1.677, 8.625], [8.595, 7.397, 7.918], [8.01, 4.345, 7.73], [4.435, 5.383, 10.21], [7.079, 8.586, 5.965], [9.462, 1.004, 10.579], [4.397, 6.359, 8.841], [4.321, 5.8, 7.345], [3.052, 5.846, 15.196], [2.124, 0.519, 11.253], [9.084, 8.905, 10.052], [8.764, 2.594, 16.059], [9.279, 2.529, 14.519], [0.946, 1.65, 8.607], [9.372, 7.396, 9.414], [2.76, 8.645, 8.376], [5.978, 1.463, 9.864], [4.608, 3.08, 13.207], [8.089, 6.135, 5.738], [7.242, 4.876, 6.385], [7.448, 10.093, 11.59], [4.456, 2.118, 9.919], [3.492, 8.424, 18.219], [6.336, 0.711, 5.483], [4.416, 6.804, 15.237], [3.083, 5.603, 11.022], [6.229, 2.314, 7.522], [2.641, 5.673, 13.622], [3.177, 3.368, 12.462], [0.662, 1.818, 6.996], [0.393, 9.435, 6.389], [3.767, 2.085, 8.456], [6.037, 2.273, 5.924], [2.039, 2.406, 6.42], [8.977, 3.139, 8.194], [6.831, 1.205, 8.522], [0.431, 0.043, 13.607], [0.237, 0.528, 6.09], [6.647, 10.227, 7.902], [4.456, 2.57, 5.784], [3.451, 2.866, 7.039], [9.021, 10.07, 11.169], [1.895, 8.942, 5.947], [2.39, 4.805, 12.287], [9.952, 2.892, 6.911], [6.951, 3.549, 5.413], [3.434, 4.455, 7.321], [9.718, 8.455, 5.795], [8.378, 7.651, 6.33], [5.57, 1.97, 12.498], [1.242, 1.885, 11.091], [3.227, 8.516, 6.802], [9.926, 9.903, 12.477], [0.854, 4.725, 11.872], [1.917, 0.079, 12.821], [3.613, 6.975, 6.474], [5.28, 4.566, 13.305], [4.687, 3.74, 10.113], [6.135, 9.835, 6.404], [8.901, 6.372, 10.523], [0.512, 7.299, 9.24], [9.623, 3.947, 13.88], [0.296, 9.447, 8.002], [5.799, 5.492, 6.779], [6.236, 5.648, 12.574], [1.553, 9.742, 10.349], [1.375, -0.011, 21.681], [5.209, 8.743, 21.202], [8.96, 7.04, 19.301], [0.006, -0.007, 23.154], [0.999, 6.998, 19.528], [9.212, 1.739, 22.781], [1.374, 6.989, 21.68], [9.212, 8.738, 22.784], [3.662, 1.885, 17.469], [0.397, 9.445, 14.767], [7.835, 9.403, 14.499], [6.393, 0.017, 19.517], [5.255, 6.992, 23.16], [4.648, 1.087, 15.923], [8.066, -0.011, 23.21], [5.142, 5.099, 19.119], [2.486, 1.739, 21.398], [7.623, 6.903, 17.742], [6.476, 3.412, 19.46], [3.931, 0.102, 19.21], [0.007, 6.992, 23.155], [8.066, 3.49, 23.208], [3.959, 8.738, 22.785], [6.623, 6.989, 21.686], [6.284, 7.142, 13.188], [-0.041, 5.245, 21.197], [2.391, -0.03, 17.893], [7.734, 1.74, 21.398], [5.419, 10.108, 14.59], [9.11, 3.255, 18.95], [10.393, 1.677, 19.122], [1.374, 3.489, 21.68], [5.21, 8.906, 19.062], [8.066, 6.988, 23.211], [5.255, -0.009, 23.159], [7.735, 5.24, 21.397], [1.143, -0.021, 19.616], [5.124, 1.749, 19.049], [7.737, 8.739, 21.398], [5.255, 3.491, 23.16], [3.958, 5.239, 22.786], [8.8, 5.248, 17.5], [1.123, 3.544, 19.573], [3.959, 1.738, 22.787], [9.284, 8.216, 15.119], [6.17, 7.001, 19.446], [-0.04, 8.744, 21.198], [5.208, 5.244, 21.203], [3.451, 5.691, 18.371], [0.006, 3.491, 23.153], [2.814, 3.49, 23.208], [3.059, 4.468, 16.035], [3.201, 10.27, 16.071], [2.44, 3.66, 17.851], [1.961, 6.905, 15.79], [6.624, -0.012, 21.687], [3.929, 3.442, 19.284], [6.22, 1.725, 17.208], [6.315, 5.121, 17.482], [2.814, -0.011, 23.209], [2.088, 7.06, 17.788], [-0.041, 1.744, 21.196], [2.488, 8.74, 21.394], [9.22, 0.106, 18.828], [9.211, 5.239, 22.782], [6.623, 3.49, 21.686], [5.208, 1.745, 21.202], [10.166, 5.204, 19.069], [1.048, 8.892, 17.603], [2.813, 6.989, 23.208], [10.117, 8.809, 19.017], [2.486, 5.24, 21.396], [1.21, 1.772, 17.629], [6.178, 8.534, 17.229], [6.914, 7.894, 10.983], [5.693, 5.964, 11.026], [7.684, 3.528, 17.553], [7.624, 4.889, 12.349], [6.006, 7.995, 15.11], [7.477, 2.832, 11.472], [7.604, 6.953, 15.619], [9.05, 8.37, 17.157], [9.583, 5.437, 12.507], [10.522, 1.486, 14.189], [6.801, 0.383, 13.326], [2.565, 8.735, 14.626], [0.991, 5.184, 17.633], [9.734, 6.974, 13.638], [7.691, -0.08, 17.292], [8.043, 1.82, 13.667]]}, "run_times": ["melt and quench of 2 cells with the learned potential PET-MAD, 64 runs (162 atoms): 2,088 to 6,656 s each on 4 vCPUs (AMD EPYC, Intel Xeon).", "r²SCAN relaxation, 127 runs (162 atoms): 109 to 982 s each on 16 vCPUs (AMD EPYC, Intel Xeon).", "HSE06 single point, 4 runs (162 atoms): 477 to 1,001 s each on 16 vCPUs (AMD EPYC, Intel Xeon)."]}